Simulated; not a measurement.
{"formula": "AgAu3Sn", "space_group": "Cmcm", "property": "Mössbauer parameters", "of": {"nucleus": "119Sn"}, "method": {"name": "r²SCAN", "program": "dft", "known_error": "In our tests its isomer shifts missed 27 measured ones by 0.12 mm/s on average, and its splittings were typically a quarter off, and too large for tin(II)."}, "notes": ["The parameters are for atoms at rest. Velocities are for the γ ray of 23.87 keV. The splitting has the sign of eQVzz, for the excited level's tabulated quadrupole moment Q of −132 mb (Stone, IAEA, INDC(NDS)-0833, 2021).", "The isomer shift is against CaSnO₃ or SnO₂, from the density at the nucleus by a straight line that is fitted to the measured shifts of 27 sites. How well it ranks similar crystals hasn't been tested.", "Spin–orbit coupling is left out, which can move the gradients at and beside Au and Sn. In our tests it moved some heavy elements' by next to nothing, and Bi's in Bi₂Se₃ by over half."], "structure": {"cell": {"a": 5.108, "b": 14.507, "c": 5.127}, "sites": [["Ag", "4c", 0, 0.1454, 0.25], ["Au", "4c", 0, 0.5513, 0.25], ["Au", "4c", 0, 0.7492, 0.25], ["Au", "4c", 0, 0.9487, 0.25], ["Sn", "4c", 0, 0.3527, 0.25]], "relaxed_in": "r²SCAN", "starting_structure": "a calculated one from the Alexandria database"}, "values": {"sites": {"Sn": {"isomer_shift_mm_per_s": 2.35, "quadrupole_splitting_mm_per_s": 0.55, "Vzz_1e21_V_per_m2": -6.62, "asymmetry": 0.06, "Vzz_axis": "along b (along its bonds to Ag and Au)"}}}, "ground_state": {"method": "r²SCAN", "program": "dft", "energy_above_hull_meV_per_atom": 60, "magnetic_order": "none"}, "notes_on_the_results": {"notes": ["By Löwdin's projections, Sn's valence shell holds 1.72 s and 2.92 p electrons, of which the p orbital along the axis of Vzz holds 1.02 electrons, and the two across it 0.95 each on average. These counts move charge from anions to cations, so they compare only between sites with like neighbours, and to about 0.03 electron. In our tests an imbalance of under 0.2 electron followed the gradient poorly. In a few test crystals an s electron was worth about +3.6 mm/s of shift, and a p electron −0.4.", "The remaining notes are on the crystal's structure and ground state.", "The crystal's relaxation began in space group C2/c with 10 atoms in the primitive cell, and ended within 0.03 Å of the higher symmetry of space group Cmcm."]}, "run_times": {"this_property": ["r²SCAN single point with electric field gradients, 2 runs (10 atoms): 21 s (972 k-points) and 41 s (2,112 k-points) on 16 vCPUs (AMD EPYC).", "r²SCAN single point (10 atoms, 480 k-points): 18 s on 16 vCPUs (AMD EPYC).", "Together these used 21 vCPU-minutes."]}}